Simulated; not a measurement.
{"material": "TiSi₂ on BeTe(001)", "family": "semiconductors under one contact", "design": {"semiconductor": "BeTe", "face": "(001)", "contact": "TiSi2"}, "name": "TiSi₂ on BeTe(001)", "semiconductor": "BeTe", "semiconductor_face": "(001)", "contact": "TiSi2", "contact_structure": "C54", "contact_space_group": "Fddd", "spin": "none, so any magnetic order is left out", "terminating_element": null, "segregated_element": null, "method": "Periodic cells of alternating semiconductor and contact, each with two interfaces and its own orientation of the contact, which takes the strain. The learned potential PET-MAD chose each cell's endings and arrangement. Our DFT code then relaxed all but the semiconductor's middle in r²SCAN (PAW, 480 eV). A barrier joins r²SCAN's Fermi level to the bulk's HSE06 band edges through the electrostatic potential in that middle, with spin–orbit coupling in the valence edge. It and the interface energy are means of the cell's two interfaces. The interface energy is against the bulk semiconductor and the strained contact, whose strain energy is the learned potential's, at the chemical potentials given, which are in the middle of any range that is left free, and against the pure element for any added atoms. That with no reservoir has each cell at the potentials that favour it least, of those that the two crystals allow. A relaxation has settled once its forces are under 0.12 eV/Å and the next step promises under 0.03 eV, or once they are under 0.35 eV/Å and two steps have gained under 0.03 eV.", "check_against_measurements": {"summary": "The calculated electron barriers were compared with 84 published values, for cleanly laid metals and a few silicides on 16 semiconductors, and their difference between two semiconductors under one contact was 0.42 eV off (root mean square), or 0.38 eV without two partly finished cases. Diamond, SiC, GaN and ZnO were then set aside, as their barriers had been 0.6 to 1.2 eV off in separate checks of changing the contact, and on the other eleven it was 0.30 eV off, against 0.58 eV for predicting none, with barriers that were 0.16 eV too low on average, and nearly 0.4 eV on ZnS, ZnTe and CdTe. The difference between two contacts on one III–V crystal was worse than predicting none, and so was that between two nitrides or other such compounds on Si or Ge. On Ge, counting a later comparison, six of the seven contacts that were calculated under 0.35 eV measure 0.49 to 0.60. The ordered alloys, InAs, GaSb, AlSb, AlP, BP, BAs, BeTe, CdSe, the polar faces of CdS, compound contacts on any of these but Si and Ge, hole barriers, interface energies and the effect of changing the face are unchecked.", "properties": {"electron barrier": {"bar": "missed, with an error in a change of 0.42 eV, against a bar of 0.40 and 1.50 for predicting no change, once two partly finished cases are counted", "least_change_taken_as_resolved": "0.45 eV"}}, "failed": {"a barrier's change between two contacts on one III–V crystal": "an error in a change of 0.22 eV, against a bar of 0.40 and 0.17 for predicting no change", "a barrier's change between two nitrides or other such compounds on Si or Ge": "an error in a change of 0.36 eV, against a bar of 0.40 and 0.26 for predicting no change"}}, "notes": ["every interface is clean and at 0 K; the search lets the outer 3 to 4 Å of each crystal mix, which for a reactive metal can take up most or all of the contact, as that may be only 11 Å thick", "the search is short and can miss the lowest arrangement, and the barriers have no image lowering or band bending", "the k-mesh is shifted to leave out the zone's centre, so states at a band's very edge aren't sampled; a negative barrier means that the Fermi level lies in the band, and its size is rough", "VASP supplied the band edges' small steps from the k-mesh to the true extrema, and the spin–orbit shift"], "caution": "Some of these results are doubtful; see the notes after them.", "electron_barrier_eV": 1.55, "hole_barrier_eV": 0.86, "hse06_band_gap_eV": 2.41, "interface_energy_J_per_m2": 1.28, "interface_energy_with_no_reservoir_J_per_m2": 1.72, "values_are": "means over the cells", "cells_without_a_result": 0, "barrier_standard_error_eV": 0.1, "barrier_standard_error_is": "from these cells' scatter", "chemical_potentials_against_the_elements_eV": {"Be": -0.47, "Te": -0.47, "Ti": -0.79, "Si": -0.4}, "cells": [{"contact_face": "(111)", "contact_strains_percent": [5.7, 0.9], "area_angstrom2": 96.1, "formula": "Be48Si54Te54Ti33", "electron_barrier_eV": 1.5, "hole_barrier_eV": 0.9, "interface_energy_J_per_m2": 1.02, "k_mesh": [4, 2, 1], "largest_force_eV_per_angstrom": 0.055, "relaxation_settled": true, "thickest_mixed_layer_angstrom": 0.0, "contact_atoms": 87, "contact_atoms_over_3.6_angstrom_from_the_semiconductors": 61, "structure_from_the_learned_potential": {"lattice_angstrom": [[8.005, 0.0, 0.0], [0.0, 12.007, 0.0], [3.658, -1.58, 38.65]], "species": ["Si", "Si", "Si", "Si", "Si", "Si", "Si", "Si", "Si", "Si", "Si", "Si", "Ti", "Ti", "Ti", "Ti", "Ti", "Ti", "Si", "Si", "Si", "Ti", "Ti", "Ti", "Te", "Te", "Te", "Te", "Te", "Te", "Be", "Be", "Be", "Be", "Be", "Be", "Te", "Te", "Te", "Te", "Te", "Te", "Be", "Be", "Be", "Be", "Be", "Be", "Te", "Te", "Te", "Te", "Te", "Te", "Be", "Be", "Be", "Be", "Be", "Be", "Te", "Te", "Te", "Te", "Te", "Te", "Be", "Be", "Be", "Be", "Be", "Be", "Te", "Te", "Te", "Te", "Te", "Te", "Be", "Be", "Be", "Be", "Be", "Be", "Te", "Te", "Te", "Te", "Te", "Te", "Be", "Be", "Be", "Be", "Be", "Be", "Te", "Te", "Te", "Te", "Te", "Te", "Be", "Be", "Be", "Be", "Be", "Be", "Te", "Te", "Te", "Te", "Te", "Te", "Be", "Be", "Be", "Be", "Be", "Be", "Te", "Te", "Te", "Te", "Te", "Te", "Ti", "Ti", "Ti", "Ti", "Si", "Si", "Si", "Ti", "Ti", "Ti", "Ti", "Si", "Si", "Si", "Si", "Si", "Si", "Si", "Si", "Si", "Si", "Si", "Si", "Si", "Si", "Si", "Si", "Ti", "Ti", "Ti", "Ti", "Ti", "Ti", "Ti", "Ti", "Si", "Si", "Si", "Si", "Si", "Si", "Si", "Si", "Si", "Si", "Si", "Si", "Si", "Si", "Si", "Si", "Ti", "Ti", "Ti", "Ti", "Ti", "Ti", "Ti", "Ti", "Si", "Si", "Si", "Si"], "cartesian_positions_angstrom": [[4.427, 7.346, -15.962], [0.43, 10.357, -15.916], [0.392, 4.327, -15.875], [4.472, 1.295, -15.783], [2.699, 5.512, -15.783], [6.739, 8.489, -15.761], [2.746, 11.481, -15.688], [6.729, 2.401, -15.437], [1.95, 8.293, -14.718], [5.895, 11.404, -14.64], [1.988, 2.305, -14.635], [5.932, 5.347, -14.623], [4.305, 3.408, -14.343], [0.345, 0.409, -14.332], [4.288, 9.396, -14.333], [0.331, 6.411, -14.317], [3.632, 6.431, -13.644], [7.544, 9.49, -13.59], [5.946, 7.536, -13.604], [2.023, 4.491, -13.588], [1.861, 10.46, -13.548], [3.579, 0.313, -13.451], [7.681, 3.638, -13.414], [1.951, 8.144, -12.068], [4.196, 2.266, -11.583], [0.122, 1.686, -11.534], [3.984, 10.165, -11.428], [7.998, 5.861, -11.418], [3.91, 6.222, -11.059], [7.928, 9.862, -11.001], [2.115, 2.02, -10.14], [6.124, 1.967, -10.097], [6.053, 6.074, -9.87], [2.021, 10.056, -9.835], [1.887, 5.959, -9.812], [5.864, 9.952, -9.74], [6.055, 3.973, -8.584], [2.074, 0.084, -8.54], [2.003, 3.921, -8.53], [5.998, 0.04, -8.527], [1.96, 8.013, -8.434], [5.961, 7.982, -8.383], [4.034, 3.968, -7.132], [0.024, 0.037, -7.125], [0.006, 3.979, -7.098], [4.027, 0.027, -7.07], [3.962, 7.969, -7.002], [7.976, 8.037, -7.004], [4.011, 2.007, -5.663], [3.998, 5.954, -5.666], [3.998, 10.013, -5.667], [0.001, 2.001, -5.67], [0.004, 5.991, -5.673], [0.004, 10.052, -5.666], [6.004, 10.006, -4.245], [6.004, 2.001, -4.245], [6.004, 6.004, -4.245], [2.001, 10.006, -4.245], [2.001, 2.001, -4.245], [2.001, 6.004, -4.245], [6.004, 12.007, -2.83], [6.004, 4.002, -2.83], [6.004, 8.005, -2.83], [2.001, 12.007, -2.83], [2.001, 4.002, -2.83], [2.001, 8.005, -2.83], [0.0, 8.005, -1.415], [0.0, 0.0, -1.415], [0.0, 4.002, -1.415], [4.002, 8.005, -1.415], [4.002, 0.0, -1.415], [4.002, 4.002, -1.415], [0.0, 10.006, 0.0], [0.0, 2.001, 0.0], [0.0, 6.004, 0.0], [4.002, 10.006, 0.0], [4.002, 2.001, 0.0], [4.002, 6.004, 0.0], [2.001, 6.004, 1.415], [2.001, 10.006, 1.415], [2.001, 2.001, 1.415], [6.004, 6.004, 1.415], [6.004, 10.006, 1.415], [6.004, 2.001, 1.415], [2.001, 8.005, 2.83], [2.001, 12.007, 2.83], [2.001, 4.002, 2.83], [6.004, 8.005, 2.83], [6.004, 12.007, 2.83], [6.004, 4.002, 2.83], [4.002, 4.002, 4.245], [4.002, 8.005, 4.245], [4.002, 0.0, 4.245], [8.005, 4.002, 4.245], [8.005, 8.005, 4.245], [8.005, 0.0, 4.245], [3.993, 6.004, 5.678], [4.013, 9.974, 5.662], [3.993, 2.018, 5.672], [0.0, 5.991, 5.668], [0.012, 9.996, 5.648], [7.99, 2.034, 5.664], [6.025, 9.973, 7.052], [2.005, 9.956, 7.056], [1.978, 2.053, 7.072], [6.004, 5.982, 7.074], [5.994, 2.053, 7.084], [1.987, 6.008, 7.099], [2.008, 12.002, 8.373], [6.033, 12.003, 8.404], [6.093, 7.956, 8.505], [1.969, 7.977, 8.557], [1.968, 4.045, 8.583], [5.916, 4.047, 8.579], [3.996, 0.176, 9.726], [4.078, 8.043, 9.8], [0.053, 11.85, 9.781], [7.935, 4.034, 9.949], [3.921, 4.115, 10.109], [7.992, 7.898, 10.102], [4.153, 10.162, 10.957], [0.028, 1.852, 11.046], [3.929, 1.988, 11.412], [7.946, 9.957, 11.454], [3.791, 6.336, 11.512], [7.754, 5.782, 11.712], [1.541, 7.588, 13.25], [5.454, 4.654, 13.25], [5.676, 10.461, 13.259], [1.604, 1.641, 13.274], [3.152, 9.585, 13.269], [7.109, 0.631, 13.264], [3.092, 3.696, 13.611], [0.759, 10.618, 14.146], [4.762, 1.638, 14.16], [4.722, 7.626, 14.204], [0.748, 4.642, 14.207], [3.116, 11.698, 14.398], [7.1, 2.741, 14.396], [7.173, 8.591, 14.496], [3.008, 5.836, 14.595], [6.342, 5.663, 15.327], [6.351, 11.522, 15.486], [2.339, 8.54, 15.497], [2.366, 2.44, 15.558], [0.608, 6.747, 15.64], [0.662, 0.66, 15.708], [4.766, 3.694, 15.707], [4.695, 9.667, 15.717], [3.949, 0.661, 16.605], [7.916, 9.685, 16.587], [3.915, 6.701, 16.679], [7.905, 3.697, 16.59], [2.316, 10.686, 16.906], [6.303, 7.677, 16.913], [2.295, 4.663, 16.888], [6.32, 1.681, 16.892], [5.588, 4.716, 17.856], [1.59, 1.684, 17.892], [5.594, 10.712, 17.884], [1.578, 7.714, 17.876], [4.001, 2.66, 18.17], [8.009, 11.66, 18.191], [3.984, 8.696, 18.186], [7.998, 5.671, 18.137], [3.21, 11.667, 19.112], [7.214, 8.676, 19.093], [3.202, 5.644, 19.09], [7.217, 2.643, 19.093], [5.52, 0.788, 19.366], [1.518, 9.797, 19.383], [5.507, 6.793, 19.349], [1.504, 3.778, 19.352], [4.743, 9.797, 20.277], [0.717, 6.797, 20.241], [4.727, 3.76, 20.253], [0.75, 0.768, 20.313], [3.145, 7.759, 20.555], [7.14, 4.754, 20.529], [3.15, 1.73, 20.618], [7.159, 10.764, 20.595], [6.436, 1.743, 21.565], [2.436, 10.794, 21.588], [6.423, 7.765, 21.543], [2.413, 4.74, 21.538], [4.824, 11.763, 21.865], [0.835, 8.763, 21.872], [4.791, 5.743, 21.797], [0.827, 2.72, 21.865]]}, "structure_relaxed_in_r2scan": {"lattice_angstrom": [[8.005, 0.0, 0.0], [0.0, 12.007, 0.0], [3.579, -1.602, 38.687]], "species": ["Si", "Si", "Si", "Si", "Si", "Si", "Si", "Si", "Si", "Si", "Si", "Si", "Ti", "Ti", "Ti", "Ti", "Ti", "Ti", "Si", "Si", "Si", "Ti", "Ti", "Ti", "Te", "Te", "Te", "Te", "Te", "Te", "Be", "Be", "Be", "Be", "Be", "Be", "Te", "Te", "Te", "Te", "Te", "Te", "Be", "Be", "Be", "Be", "Be", "Be", "Te", "Te", "Te", "Te", "Te", "Te", "Be", "Be", "Be", "Be", "Be", "Be", "Te", "Te", "Te", "Te", "Te", "Te", "Be", "Be", "Be", "Be", "Be", "Be", "Te", "Te", "Te", "Te", "Te", "Te", "Be", "Be", "Be", "Be", "Be", "Be", "Te", "Te", "Te", "Te", "Te", "Te", "Be", "Be", "Be", "Be", "Be", "Be", "Te", "Te", "Te", "Te", "Te", "Te", "Be", "Be", "Be", "Be", "Be", "Be", "Te", "Te", "Te", "Te", "Te", "Te", "Be", "Be", "Be", "Be", "Be", "Be", "Te", "Te", "Te", "Te", "Te", "Te", "Ti", "Ti", "Ti", "Ti", "Si", "Si", "Si", "Ti", "Ti", "Ti", "Ti", "Si", "Si", "Si", "Si", "Si", "Si", "Si", "Si", "Si", "Si", "Si", "Si", "Si", "Si", "Si", "Si", "Ti", "Ti", "Ti", "Ti", "Ti", "Ti", "Ti", "Ti", "Si", "Si", "Si", "Si", "Si", "Si", "Si", "Si", "Si", "Si", "Si", "Si", "Si", "Si", "Si", "Si", "Ti", "Ti", "Ti", "Ti", "Ti", "Ti", "Ti", "Ti", "Si", "Si", "Si", "Si"], "cartesian_positions_angstrom": [[4.518, 7.383, -15.976], [0.524, 10.39, -15.938], [0.409, 4.375, -15.876], [4.537, 1.3, -15.798], [2.794, 5.537, -15.82], [6.822, 8.482, -15.784], [2.832, 11.464, -15.715], [6.789, 2.395, -15.461], [1.983, 8.318, -14.706], [5.944, 11.421, -14.642], [2.073, 2.244, -14.613], [5.969, 5.337, -14.599], [4.368, 3.386, -14.369], [0.372, 0.429, -14.332], [4.292, 9.423, -14.371], [0.359, 6.45, -14.306], [3.664, 6.431, -13.658], [7.629, 9.472, -13.6], [5.971, 7.574, -13.634], [2.061, 4.476, -13.721], [1.905, 10.5, -13.578], [3.656, 0.264, -13.46], [7.702, 3.638, -13.41], [1.881, 8.142, -12.087], [4.189, 2.228, -11.57], [0.11, 1.713, -11.518], [3.928, 10.138, -11.415], [7.989, 5.871, -11.414], [3.873, 6.172, -11.068], [7.885, 9.904, -10.999], [2.108, 2.02, -10.142], [6.104, 1.964, -10.086], [6.025, 6.081, -9.887], [1.984, 10.06, -9.817], [1.866, 5.929, -9.807], [5.847, 9.934, -9.744], [6.033, 3.98, -8.579], [2.048, 0.076, -8.525], [1.983, 3.918, -8.516], [5.976, 0.03, -8.52], [1.95, 8.001, -8.437], [5.95, 7.975, -8.378], [4.02, 3.971, -7.133], [0.004, 0.028, -7.12], [-0.014, 3.977, -7.098], [4.008, 0.019, -7.07], [3.956, 7.962, -7.009], [7.971, 8.029, -7.012], [4.008, 2.006, -5.66], [3.993, 5.955, -5.657], [3.994, 10.007, -5.66], [-0.008, 1.998, -5.664], [-0.001, 5.988, -5.665], [-0.0, 10.042, -5.66], [6.004, 10.006, -4.245], [6.004, 2.001, -4.245], [6.004, 6.004, -4.245], [2.001, 10.006, -4.245], [2.001, 2.001, -4.245], [2.001, 6.004, -4.245], [6.004, 12.007, -2.83], [6.004, 4.002, -2.83], [6.004, 8.005, -2.83], [2.001, 12.007, -2.83], [2.001, 4.002, -2.83], [2.001, 8.005, -2.83], [0.0, 8.005, -1.415], [0.0, 0.0, -1.415], [0.0, 4.002, -1.415], [4.002, 8.005, -1.415], [4.002, 0.0, -1.415], [4.002, 4.002, -1.415], [0.0, 10.006, 0.0], [0.0, 2.001, 0.0], [0.0, 6.004, 0.0], [4.002, 10.006, 0.0], [4.002, 2.001, 0.0], [4.002, 6.004, 0.0], [2.001, 6.004, 1.415], [2.001, 10.006, 1.415], [2.001, 2.001, 1.415], [6.004, 6.004, 1.415], [6.004, 10.006, 1.415], [6.004, 2.001, 1.415], [2.001, 8.005, 2.83], [2.001, 12.007, 2.83], [2.001, 4.002, 2.83], [6.004, 8.005, 2.83], [6.004, 12.007, 2.83], [6.004, 4.002, 2.83], [4.002, 4.002, 4.245], [4.002, 8.005, 4.245], [4.002, 0.0, 4.245], [8.005, 4.002, 4.245], [8.005, 8.005, 4.245], [8.005, 0.0, 4.245], [3.994, 6.007, 5.673], [4.007, 9.976, 5.655], [4.0, 2.017, 5.663], [0.0, 5.993, 5.661], [0.009, 9.999, 5.643], [7.999, 2.032, 5.656], [6.018, 9.978, 7.05], [2.004, 9.96, 7.06], [1.989, 2.047, 7.068], [6.007, 5.986, 7.077], [6.006, 2.049, 7.079], [1.988, 6.012, 7.099], [2.015, 12.003, 8.376], [6.029, 12.007, 8.398], [6.082, 7.969, 8.491], [1.958, 7.982, 8.552], [1.99, 4.04, 8.557], [5.946, 4.043, 8.564], [4.003, 0.174, 9.747], [4.069, 8.025, 9.792], [0.05, 11.861, 9.777], [7.98, 4.027, 9.938], [3.936, 4.12, 10.074], [7.963, 7.901, 10.114], [4.125, 10.136, 10.957], [-0.022, 1.846, 11.046], [3.928, 2.021, 11.403], [7.954, 9.986, 11.434], [3.824, 6.332, 11.496], [7.767, 5.777, 11.666], [1.558, 7.62, 13.242], [5.471, 4.658, 13.235], [5.698, 10.455, 13.255], [1.611, 1.634, 13.261], [3.165, 9.597, 13.26], [7.117, 0.674, 13.302], [3.096, 3.71, 13.675], [0.768, 10.62, 14.147], [4.755, 1.655, 14.17], [4.709, 7.646, 14.188], [0.743, 4.683, 14.207], [3.13, 11.697, 14.376], [7.099, 2.781, 14.384], [7.187, 8.564, 14.506], [2.988, 5.87, 14.584], [6.342, 5.698, 15.32], [6.323, 11.542, 15.488], [2.315, 8.587, 15.479], [2.37, 2.431, 15.572], [0.623, 6.737, 15.651], [0.667, 0.652, 15.712], [4.823, 3.68, 15.696], [4.693, 9.659, 15.734], [3.95, 0.668, 16.599], [7.916, 9.708, 16.595], [3.947, 6.696, 16.656], [7.942, 3.664, 16.599], [2.328, 10.7, 16.902], [6.326, 7.699, 16.925], [2.306, 4.689, 16.879], [6.329, 1.689, 16.898], [5.584, 4.71, 17.864], [1.584, 1.669, 17.9], [5.597, 10.694, 17.892], [1.583, 7.706, 17.872], [3.984, 2.674, 18.175], [7.984, 11.684, 18.212], [3.959, 8.715, 18.19], [7.978, 5.693, 18.141], [3.21, 11.681, 19.113], [7.222, 8.697, 19.105], [3.203, 5.674, 19.088], [7.217, 2.661, 19.098], [5.53, 0.772, 19.389], [1.528, 9.785, 19.392], [5.522, 6.783, 19.367], [1.517, 3.766, 19.363], [4.77, 9.773, 20.288], [0.75, 6.769, 20.243], [4.751, 3.739, 20.274], [0.771, 0.748, 20.338], [3.144, 7.769, 20.577], [7.148, 4.76, 20.555], [3.148, 1.742, 20.639], [7.148, 10.779, 20.616], [6.421, 1.715, 21.608], [2.421, 10.762, 21.606], [6.417, 7.737, 21.569], [2.407, 4.724, 21.56], [4.779, 11.774, 21.891], [0.821, 8.748, 21.894], [4.776, 5.75, 21.83], [0.8, 2.737, 21.885]]}}, {"contact_face": "(001)", "contact_strains_percent": [0.9, -3.2], "area_angstrom2": 96.1, "formula": "Be49Si80Te54Ti42", "electron_barrier_eV": 1.29, "hole_barrier_eV": 1.11, "interface_energy_J_per_m2": 1.28, "rough_electron_barriers_at_the_semiconductors_upper_and_lower_faces_from_the_field_in_its_middle_eV": [1.22, 1.37], "k_mesh": [4, 2, 1], "largest_force_eV_per_angstrom": 0.071, "relaxation_settled": true, "thickest_mixed_layer_angstrom": 0.6, "contact_atoms": 122, "contact_atoms_over_3.6_angstrom_from_the_semiconductors": 92, "structure_from_the_learned_potential": {"lattice_angstrom": [[-8.005, 0.0, 0.0], [-4.002, -12.007, 0.0], [1.996, -2.614, 42.974]], "species": ["Si", "Si", "Ti", "Ti", "Si", "Si", "Ti", "Ti", "Ti", "Si", "Si", "Si", "Si", "Si", "Si", "Si", "Si", "Si", "Si", "Si", "Si", "Si", "Si", "Si", "Si", "Ti", "Ti", "Ti", "Ti", "Ti", "Ti", "Te", "Te", "Te", "Te", "Te", "Te", "Be", "Be", "Be", "Be", "Be", "Be", "Te", "Te", "Te", "Te", "Te", "Te", "Be", "Be", "Be", "Be", "Be", "Be", "Te", "Te", "Te", "Te", "Te", "Te", "Be", "Be", "Be", "Be", "Be", "Be", "Te", "Te", "Te", "Te", "Te", "Te", "Be", "Be", "Be", "Be", "Be", "Be", "Te", "Te", "Te", "Te", "Te", "Te", "Be", "Be", "Be", "Be", "Be", "Be", "Te", "Te", "Te", "Te", "Te", "Te", "Be", "Be", "Be", "Be", "Be", "Be", "Te", "Te", "Te", "Te", "Te", "Te", "Be", "Be", "Be", "Be", "Be", "Be", "Te", "Te", "Te", "Te", "Te", "Te", "Be", "Be", "Be", "Be", "Be", "Be", "Te", "Te", "Te", "Te", "Te", "Te", "Ti", "Be", "Ti", "Ti", "Ti", "Ti", "Ti", "Si", "Si", "Si", "Si", "Si", "Si", "Si", "Si", "Si", "Si", "Si", "Ti", "Si", "Si", "Si", "Si", "Si", "Si", "Ti", "Ti", "Si", "Si", "Ti", "Si", "Ti", "Ti", "Ti", "Ti", "Ti", "Ti", "Si", "Si", "Si", "Si", "Si", "Si", "Si", "Si", "Si", "Si", "Si", "Si", "Si", "Si", "Si", "Si", "Si", "Si", "Si", "Si", "Ti", "Ti", "Ti", "Ti", "Ti", "Ti", "Ti", "Ti", "Ti", "Ti", "Si", "Si", "Si", "Si", "Si", "Si", "Si", "Si", "Si", "Si", "Si", "Si", "Si", "Si", "Si", "Si", "Si", "Si", "Si", "Si", "Ti", "Ti", "Ti", "Ti", "Ti"], "cartesian_positions_angstrom": [[-6.676, -9.972, -16.15], [-9.318, -10.037, -16.151], [-8.005, -7.607, -16.126], [-3.988, -0.398, -16.125], [-5.318, -2.822, -16.086], [-6.674, -5.181, -16.087], [-3.998, -5.204, -16.093], [-7.994, -2.801, -16.091], [-3.996, -10.005, -16.101], [-1.309, -0.43, -16.073], [-2.675, -7.57, -16.073], [-9.355, -5.237, -16.055], [-2.635, -2.765, -16.054], [-6.672, -0.361, -16.066], [-5.317, -7.64, -16.066], [-10.524, -10.008, -14.052], [-5.474, -10.006, -14.051], [-2.577, -0.375, -14.014], [-6.558, -2.793, -13.993], [-5.434, -5.218, -13.995], [-9.415, -7.63, -14.009], [-6.596, -7.606, -14.004], [-5.397, -0.4, -14.003], [-2.65, -5.209, -13.934], [-1.336, -2.799, -13.93], [-7.999, -10.004, -13.94], [-8.023, -5.226, -13.892], [-3.966, -2.777, -13.893], [-4.001, -7.682, -13.758], [-7.993, -0.32, -13.759], [-1.999, -4.001, -11.739], [-3.998, -10.002, -11.563], [-3.973, -6.11, -11.305], [-8.035, -1.89, -11.303], [-8.023, -6.0, -11.256], [-8.001, -10.007, -11.274], [-3.984, -2.003, -11.254], [-5.988, -9.984, -9.991], [-10.015, -10.028, -9.993], [-5.989, -5.97, -9.878], [-6.018, -2.035, -9.878], [-1.997, -1.878, -9.873], [-10.012, -6.127, -9.877], [-1.999, -4.004, -8.536], [-5.976, -8.008, -8.516], [-6.026, 0.002, -8.516], [-5.989, -11.933, -8.47], [-6.002, -4.003, -8.475], [-10.016, -8.08, -8.472], [-8.021, -11.983, -7.086], [-7.987, -8.027, -7.087], [-7.998, -4.013, -7.072], [-4.008, -3.99, -7.073], [-11.998, -12.002, -7.057], [-4.007, -8.008, -7.058], [-8.007, -6.017, -5.678], [-8.008, -2.011, -5.669], [-3.996, -5.994, -5.669], [-3.998, -1.989, -5.678], [-8.004, -10.006, -5.657], [-4.001, -10.006, -5.65], [-6.004, -10.006, -4.245], [-6.004, -6.004, -4.245], [-10.006, -10.006, -4.245], [-2.001, -6.004, -4.245], [-2.001, -2.001, -4.245], [-6.004, -2.001, -4.245], [-6.004, -8.005, -2.83], [-6.004, -4.002, -2.83], [-10.006, -8.005, -2.83], [-2.001, -4.002, -2.83], [-2.001, 0.0, -2.83], [-6.004, 0.0, -2.83], [-4.002, -12.007, -1.415], [-4.002, -8.005, -1.415], [-8.005, -12.007, -1.415], [-8.005, -8.005, -1.415], [-8.005, -4.002, -1.415], [-4.002, -4.002, -1.415], [-4.002, -10.006, 0.0], [-4.002, -6.004, 0.0], [-8.005, -10.006, 0.0], [-8.005, -6.004, 0.0], [-8.005, -2.001, 0.0], [-4.002, -2.001, 0.0], [-6.004, -2.001, 1.415], [-10.006, -10.006, 1.415], [-2.001, -2.001, 1.415], [-6.004, -10.006, 1.415], [-6.004, -6.004, 1.415], [-2.001, -6.004, 1.415], [-6.004, 0.0, 2.83], [-10.006, -8.005, 2.83], [-2.001, 0.0, 2.83], [-6.004, -8.005, 2.83], [-6.004, -4.002, 2.83], [-2.001, -4.002, 2.83], [-4.002, -4.002, 4.245], [-8.005, -12.007, 4.245], [-8.005, -4.002, 4.245], [-4.002, -12.007, 4.245], [-4.002, -8.005, 4.245], [-8.005, -8.005, 4.245], [-4.004, -2.006, 5.66], [-8.001, -10.014, 5.673], [-8.002, -2.004, 5.666], [-4.01, -10.004, 5.671], [-4.008, -5.994, 5.667], [-8.002, -6.003, 5.667], [-10.01, -10.037, 7.062], [-2.003, -5.958, 7.061], [-2.005, -2.031, 7.062], [-6.006, -5.957, 7.079], [-5.999, -1.998, 7.072], [-6.006, -10.027, 7.088], [-10.015, -7.997, 8.421], [-1.999, -0.036, 8.481], [-6.011, -7.981, 8.512], [-6.012, -3.982, 8.515], [-6.002, -0.013, 8.518], [-1.998, -3.995, 8.534], [-8.088, -7.901, 9.86], [-3.944, -8.002, 9.869], [-8.034, -0.102, 9.888], [-3.969, -0.078, 9.91], [-7.986, -3.962, 9.939], [-4.03, -3.968, 9.953], [-7.932, -9.908, 11.229], [-4.019, -10.091, 11.255], [-3.98, -6.072, 11.287], [-4.006, -1.996, 11.308], [-8.072, -5.943, 11.393], [-7.994, -2.007, 11.59], [-6.008, -7.894, 11.949], [-9.964, -10.111, 12.537], [-8.014, -4.198, 13.92], [-3.994, -11.427, 13.924], [-7.974, -9.061, 13.98], [-4.039, -6.56, 14.005], [-3.998, -1.871, 14.012], [-9.358, -11.631, 14.046], [-1.448, -1.803, 14.052], [-6.554, -1.88, 14.062], [-6.655, -6.611, 14.075], [-2.617, -4.163, 14.106], [-5.407, -4.229, 14.105], [-9.45, -6.474, 14.095], [-6.6, -11.476, 14.098], [-5.323, -9.051, 14.092], [-10.58, -8.719, 14.114], [-10.661, -11.361, 16.13], [-8.004, -1.816, 16.165], [-9.338, -4.249, 16.175], [-6.662, -8.975, 16.162], [-9.329, -9.063, 16.172], [-6.681, -4.171, 16.172], [-5.323, -11.468, 16.166], [-5.346, -6.651, 16.179], [-8.012, -6.614, 16.207], [-8.005, -11.419, 16.212], [-2.664, -1.787, 16.214], [-2.67, -6.56, 16.214], [-3.986, -9.008, 16.217], [-5.34, -1.86, 16.22], [-4.01, -4.213, 16.24], [-6.006, -0.596, 18.307], [-5.998, -10.217, 18.296], [-10.004, -7.823, 18.313], [-6.009, -5.413, 18.31], [-1.998, -3.02, 18.326], [-7.354, -7.868, 18.329], [-3.354, -5.461, 18.346], [-7.361, -3.055, 18.321], [-3.346, -0.656, 18.329], [-11.357, -10.269, 18.332], [-8.647, -10.169, 18.34], [-4.654, -7.764, 18.336], [-8.653, -5.369, 18.337], [-4.655, -2.959, 18.345], [-0.641, -0.568, 18.317], [-4.65, -0.56, 20.46], [-4.652, -10.164, 20.457], [-8.652, -7.763, 20.464], [-4.656, -5.366, 20.469], [-8.649, -2.964, 20.465], [-7.348, -10.267, 20.459], [-3.352, -7.866, 20.467], [-7.353, -5.468, 20.469], [-3.35, -3.066, 20.473], [-7.352, -0.664, 20.46], [-6.003, -7.815, 20.485], [-2.0, -5.414, 20.489], [-6.004, -3.015, 20.482], [-1.997, -0.612, 20.477], [-10.005, -10.216, 20.482], [-4.001, -1.812, 22.581], [-4.0, -11.417, 22.578], [-8.004, -9.018, 22.583], [-4.001, -6.616, 22.591], [-8.001, -4.214, 22.587], [-5.353, -9.066, 22.607], [-9.354, -6.668, 22.612], [-5.351, -4.264, 22.607], [-1.347, -1.862, 22.595], [-9.357, -11.468, 22.598], [-6.654, -11.368, 22.596], [-10.656, -8.964, 22.606], [-6.652, -6.563, 22.614], [-2.648, -4.165, 22.613], [-6.648, -1.76, 22.6], [-2.647, -1.776, 24.72], [-10.652, -11.37, 24.736], [-6.658, -8.963, 24.74], [-2.648, -6.569, 24.748], [-6.641, -4.169, 24.739], [-5.352, -11.456, 24.721], [-9.362, -9.064, 24.739], [-5.35, -6.663, 24.751], [-9.345, -4.27, 24.745], [-5.352, -1.861, 24.739], [-4.0, -9.02, 24.758], [-8.002, -6.616, 24.77], [-4.0, -4.212, 24.76], [-7.995, -1.822, 24.741], [-8.01, -11.41, 24.74]]}, "structure_relaxed_in_r2scan": {"lattice_angstrom": [[-8.005, 0.0, 0.0], [-4.002, -12.007, 0.0], [1.996, -2.613, 43.02]], "species": ["Si", "Si", "Ti", "Ti", "Si", "Si", "Ti", "Ti", "Ti", "Si", "Si", "Si", "Si", "Si", "Si", "Si", "Si", "Si", "Si", "Si", "Si", "Si", "Si", "Si", "Si", "Ti", "Ti", "Ti", "Ti", "Ti", "Ti", "Te", "Te", "Te", "Te", "Te", "Te", "Be", "Be", "Be", "Be", "Be", "Be", "Te", "Te", "Te", "Te", "Te", "Te", "Be", "Be", "Be", "Be", "Be", "Be", "Te", "Te", "Te", "Te", "Te", "Te", "Be", "Be", "Be", "Be", "Be", "Be", "Te", "Te", "Te", "Te", "Te", "Te", "Be", "Be", "Be", "Be", "Be", "Be", "Te", "Te", "Te", "Te", "Te", "Te", "Be", "Be", "Be", "Be", "Be", "Be", "Te", "Te", "Te", "Te", "Te", "Te", "Be", "Be", "Be", "Be", "Be", "Be", "Te", "Te", "Te", "Te", "Te", "Te", "Be", "Be", "Be", "Be", "Be", "Be", "Te", "Te", "Te", "Te", "Te", "Te", "Be", "Be", "Be", "Be", "Be", "Be", "Te", "Te", "Te", "Te", "Te", "Te", "Ti", "Be", "Ti", "Ti", "Ti", "Ti", "Ti", "Si", "Si", "Si", "Si", "Si", "Si", "Si", "Si", "Si", "Si", "Si", "Ti", "Si", "Si", "Si", "Si", "Si", "Si", "Ti", "Ti", "Si", "Si", "Ti", "Si", "Ti", "Ti", "Ti", "Ti", "Ti", "Ti", "Si", "Si", "Si", "Si", "Si", "Si", "Si", "Si", "Si", "Si", "Si", "Si", "Si", "Si", "Si", "Si", "Si", "Si", "Si", "Si", "Ti", "Ti", "Ti", "Ti", "Ti", "Ti", "Ti", "Ti", "Ti", "Ti", "Si", "Si", "Si", "Si", "Si", "Si", "Si", "Si", "Si", "Si", "Si", "Si", "Si", "Si", "Si", "Si", "Si", "Si", "Si", "Si", "Ti", "Ti", "Ti", "Ti", "Ti"], "cartesian_positions_angstrom": [[-6.682, -9.982, -16.177], [-9.317, -10.029, -16.176], [-8.001, -7.609, -16.142], [-3.994, -0.396, -16.139], [-5.316, -2.813, -16.114], [-6.68, -5.195, -16.116], [-3.998, -5.206, -16.084], [-7.998, -2.803, -16.086], [-3.997, -10.006, -16.124], [-1.305, -0.415, -16.102], [-2.685, -7.59, -16.104], [-9.351, -5.223, -16.064], [-2.646, -2.787, -16.063], [-6.687, -0.37, -16.101], [-5.31, -7.636, -16.102], [-10.541, -9.994, -14.094], [-5.458, -10.024, -14.092], [-2.567, -0.37, -14.046], [-6.546, -2.752, -14.021], [-5.452, -5.262, -14.02], [-9.428, -7.63, -14.047], [-6.574, -7.618, -14.046], [-5.422, -0.385, -14.045], [-2.648, -5.161, -13.912], [-1.341, -2.848, -13.914], [-7.999, -10.007, -13.927], [-8.018, -5.263, -13.884], [-3.981, -2.745, -13.885], [-3.997, -7.711, -13.776], [-7.999, -0.305, -13.775], [-1.996, -4.001, -11.761], [-4.001, -10.004, -11.514], [-3.972, -6.083, -11.316], [-8.027, -1.919, -11.312], [-8.008, -5.973, -11.23], [-8.003, -10.002, -11.255], [-3.992, -2.027, -11.233], [-5.979, -9.993, -9.977], [-10.026, -10.015, -9.977], [-5.977, -5.968, -9.865], [-6.023, -2.034, -9.865], [-1.992, -1.895, -9.852], [-10.009, -6.107, -9.852], [-2.0, -4.001, -8.499], [-5.978, -8.006, -8.507], [-6.025, 0.004, -8.507], [-5.988, -11.949, -8.465], [-6.001, -4.001, -8.459], [-10.019, -8.06, -8.464], [-8.018, -11.986, -7.09], [-7.989, -8.024, -7.091], [-7.998, -4.018, -7.068], [-4.006, -3.985, -7.067], [-11.999, -12.006, -7.063], [-4.008, -8.004, -7.062], [-8.006, -6.018, -5.665], [-8.008, -2.009, -5.659], [-3.998, -5.995, -5.658], [-4.0, -1.985, -5.664], [-8.004, -10.005, -5.655], [-4.002, -10.005, -5.648], [-6.004, -10.006, -4.245], [-6.004, -6.004, -4.245], [-10.006, -10.006, -4.245], [-2.001, -6.004, -4.245], [-2.001, -2.001, -4.245], [-6.004, -2.001, -4.245], [-6.004, -8.005, -2.83], [-6.004, -4.002, -2.83], [-10.006, -8.005, -2.83], [-2.001, -4.002, -2.83], [-2.001, 0.0, -2.83], [-6.004, 0.0, -2.83], [-4.002, -12.007, -1.415], [-4.002, -8.005, -1.415], [-8.005, -12.007, -1.415], [-8.005, -8.005, -1.415], [-8.005, -4.002, -1.415], [-4.002, -4.002, -1.415], [-4.002, -10.006, 0.0], [-4.002, -6.004, 0.0], [-8.005, -10.006, 0.0], [-8.005, -6.004, 0.0], [-8.005, -2.001, 0.0], [-4.002, -2.001, 0.0], [-6.004, -2.001, 1.415], [-10.006, -10.006, 1.415], [-2.001, -2.001, 1.415], [-6.004, -10.006, 1.415], [-6.004, -6.004, 1.415], [-2.001, -6.004, 1.415], [-6.004, 0.0, 2.83], [-10.006, -8.005, 2.83], [-2.001, 0.0, 2.83], [-6.004, -8.005, 2.83], [-6.004, -4.002, 2.83], [-2.001, -4.002, 2.83], [-4.002, -4.002, 4.245], [-8.005, -12.007, 4.245], [-8.005, -4.002, 4.245], [-4.002, -12.007, 4.245], [-4.002, -8.005, 4.245], [-8.005, -8.005, 4.245], [-4.0, -2.004, 5.654], [-8.001, -10.012, 5.659], [-8.002, -2.002, 5.657], [-4.009, -10.003, 5.659], [-4.004, -5.993, 5.656], [-7.997, -6.001, 5.657], [-10.008, -10.032, 7.057], [-1.998, -5.958, 7.058], [-2.002, -2.027, 7.067], [-5.999, -5.96, 7.077], [-5.997, -1.996, 7.071], [-6.006, -10.028, 7.081], [-10.01, -7.992, 8.408], [-2.006, -0.029, 8.469], [-6.007, -7.985, 8.491], [-5.993, -3.978, 8.494], [-6.01, -0.004, 8.499], [-1.981, -3.996, 8.52], [-8.084, -7.906, 9.846], [-3.931, -7.99, 9.85], [-8.037, -0.088, 9.892], [-3.984, -0.051, 9.898], [-7.956, -3.952, 9.94], [-4.01, -3.972, 9.925], [-7.965, -9.896, 11.221], [-4.045, -10.071, 11.25], [-3.942, -6.059, 11.267], [-4.0, -1.987, 11.287], [-8.03, -5.946, 11.366], [-7.989, -1.996, 11.516], [-6.002, -7.878, 11.912], [-9.996, -10.128, 12.55], [-8.012, -4.196, 13.938], [-4.018, -11.442, 13.911], [-7.98, -9.055, 13.964], [-4.044, -6.536, 13.972], [-3.994, -1.89, 13.99], [-9.406, -11.676, 14.029], [-1.45, -1.844, 14.093], [-6.554, -1.886, 14.098], [-6.64, -6.617, 14.038], [-2.605, -4.161, 14.126], [-5.413, -4.223, 14.127], [-9.476, -6.476, 14.133], [-6.607, -11.447, 14.089], [-5.339, -9.04, 14.052], [-10.567, -8.705, 14.1], [-10.666, -11.364, 16.131], [-8.007, -1.826, 16.167], [-9.342, -4.233, 16.197], [-6.668, -8.998, 16.159], [-9.343, -9.067, 16.178], [-6.686, -4.187, 16.197], [-5.336, -11.478, 16.171], [-5.343, -6.638, 16.174], [-8.017, -6.61, 16.192], [-8.016, -11.437, 16.203], [-2.666, -1.803, 16.229], [-2.684, -6.56, 16.238], [-3.992, -9.012, 16.2], [-5.337, -1.863, 16.237], [-4.009, -4.212, 16.25], [-6.008, -0.592, 18.312], [-6.002, -10.22, 18.295], [-10.004, -7.826, 18.317], [-6.011, -5.425, 18.317], [-1.997, -3.02, 18.342], [-7.356, -7.87, 18.333], [-3.355, -5.456, 18.369], [-7.353, -3.046, 18.341], [-3.345, -0.651, 18.347], [-11.362, -10.254, 18.336], [-8.654, -10.18, 18.342], [-4.655, -7.782, 18.343], [-8.662, -5.39, 18.343], [-4.659, -2.973, 18.366], [-0.647, -0.572, 18.33], [-4.664, -0.572, 20.475], [-4.662, -10.176, 20.465], [-8.66, -7.775, 20.474], [-4.666, -5.382, 20.489], [-8.654, -2.975, 20.481], [-7.346, -10.254, 20.466], [-3.348, -7.855, 20.479], [-7.347, -5.46, 20.482], [-3.344, -3.057, 20.492], [-7.35, -0.656, 20.466], [-6.007, -7.815, 20.494], [-1.999, -5.418, 20.502], [-6.005, -3.015, 20.499], [-2.001, -0.616, 20.489], [-10.01, -10.22, 20.49], [-4.004, -1.81, 22.596], [-4.004, -11.417, 22.585], [-8.006, -9.017, 22.595], [-4.003, -6.62, 22.614], [-8.001, -4.217, 22.602], [-5.349, -9.057, 22.617], [-9.348, -6.664, 22.63], [-5.345, -4.254, 22.621], [-1.34, -1.853, 22.605], [-9.353, -11.46, 22.608], [-6.667, -11.376, 22.598], [-10.662, -8.975, 22.616], [-6.663, -6.576, 22.627], [-2.655, -4.182, 22.624], [-6.66, -1.769, 22.611], [-2.654, -1.781, 24.728], [-10.657, -11.378, 24.741], [-6.661, -8.958, 24.754], [-2.65, -6.585, 24.767], [-6.646, -4.183, 24.762], [-5.352, -11.449, 24.725], [-9.362, -9.051, 24.758], [-5.353, -6.651, 24.766], [-9.347, -4.273, 24.761], [-5.356, -1.854, 24.744], [-4.005, -9.019, 24.781], [-8.005, -6.617, 24.807], [-4.001, -4.214, 24.784], [-8.002, -1.83, 24.764], [-8.009, -11.405, 24.76]]}}, {"contact_face": "(001)", "contact_strains_percent": [0.5, -2.8], "area_angstrom2": 96.1, "formula": "Be45Si80Te48Ti41", "electron_barrier_eV": 1.76, "hole_barrier_eV": 0.65, "interface_energy_J_per_m2": 1.5, "rough_electron_barriers_at_the_semiconductors_upper_and_lower_faces_from_the_field_in_its_middle_eV": [1.49, 2.04], "k_mesh": [4, 2, 1], "largest_force_eV_per_angstrom": 0.112, "relaxation_settled": true, "thickest_mixed_layer_angstrom": 0.6, "contact_atoms": 121, "contact_atoms_over_3.6_angstrom_from_the_semiconductors": 90, "structure_from_the_learned_potential": {"lattice_angstrom": [[-8.005, 0.0, 0.0], [-4.002, -12.007, 0.0], [0.123, -5.303, 40.292]], "species": ["Ti", "Ti", "Si", "Ti", "Si", "Ti", "Ti", "Si", "Si", "Si", "Si", "Si", "Si", "Si", "Si", "Si", "Si", "Si", "Si", "Si", "Si", "Si", "Si", "Si", "Si", "Ti", "Ti", "Ti", "Ti", "Ti", "Be", "Te", "Ti", "Te", "Te", "Te", "Te", "Te", "Be", "Be", "Be", "Be", "Be", "Te", "Te", "Te", "Te", "Te", "Te", "Be", "Be", "Be", "Be", "Be", "Be", "Te", "Te", "Te", "Te", "Te", "Te", "Be", "Be", "Be", "Be", "Be", "Be", "Te", "Te", "Te", "Te", "Te", "Te", "Be", "Be", "Be", "Be", "Be", "Be", "Te", "Te", "Te", "Te", "Te", "Te", "Be", "Be", "Be", "Be", "Be", "Be", "Te", "Te", "Te", "Te", "Te", "Te", "Be", "Be", "Be", "Be", "Be", "Be", "Te", "Te", "Te", "Te", "Te", "Te", "Be", "Be", "Be", "Be", "Be", "Be", "Te", "Te", "Te", "Te", "Te", "Te", "Be", "Be", "Be", "Ti", "Ti", "Ti", "Si", "Si", "Ti", "Ti", "Si", "Si", "Si", "Si", "Si", "Si", "Si", "Si", "Si", "Si", "Si", "Si", "Si", "Si", "Ti", "Ti", "Ti", "Si", "Si", "Si", "Si", "Ti", "Ti", "Ti", "Ti", "Ti", "Ti", "Ti", "Si", "Si", "Si", "Si", "Si", "Si", "Si", "Si", "Si", "Si", "Ti", "Ti", "Ti", "Ti", "Ti", "Si", "Si", "Si", "Si", "Si", "Si", "Si", "Si", "Si", "Si", "Ti", "Ti", "Ti", "Ti", "Ti", "Si", "Si", "Si", "Si", "Si", "Si", "Si", "Si", "Si", "Si", "Ti", "Ti", "Ti", "Ti", "Ti", "Si", "Si", "Si", "Si", "Si", "Si", "Si", "Si", "Si", "Si"], "cartesian_positions_angstrom": [[-10.128, -7.912, -16.25], [-6.131, -0.706, -16.208], [-7.485, -3.161, -16.166], [-2.125, -3.1, -16.183], [-3.426, -0.709, -16.181], [-6.112, -10.306, -16.157], [-6.147, -5.528, -16.157], [-8.818, -10.302, -16.163], [-4.83, -3.116, -16.158], [-7.43, -7.94, -16.145], [-8.845, -5.509, -16.146], [-11.413, -10.326, -16.134], [-0.779, -0.658, -16.127], [-4.822, -7.889, -16.122], [-3.451, -5.518, -16.135], [-6.666, -2.072, -14.171], [-9.471, -6.718, -14.101], [-10.739, -9.13, -14.093], [-1.624, -1.713, -14.096], [-2.69, -4.384, -14.093], [-6.904, -11.591, -14.071], [-9.436, -11.45, -14.077], [-5.512, -4.262, -14.072], [-5.312, -9.084, -14.01], [-6.908, -6.793, -13.987], [-4.144, -1.93, -14.007], [-8.081, -9.152, -13.979], [-4.156, -6.664, -13.953], [-8.123, -4.325, -13.889], [-4.096, -11.507, -13.859], [-4.079, -4.129, -12.375], [-8.198, -1.972, -11.974], [-6.06, -7.983, -11.824], [-4.141, -2.015, -11.288], [-8.047, -9.881, -11.285], [-7.844, -5.768, -11.284], [-4.119, -10.12, -11.264], [-3.929, -6.167, -11.164], [-2.168, -2.016, -9.95], [-6.069, -10.124, -9.868], [-9.838, -6.032, -9.844], [-10.089, -9.982, -9.805], [-5.966, -5.879, -9.731], [-1.952, -3.989, -8.528], [-6.044, -0.027, -8.58], [-2.037, -0.076, -8.483], [-6.013, -8.038, -8.498], [-5.966, -3.892, -8.479], [-9.979, -7.985, -8.446], [-11.958, -12.004, -7.114], [-4.112, -0.012, -7.116], [-7.924, -3.996, -7.085], [-4.019, -3.995, -7.086], [-3.99, -7.992, -7.05], [-8.006, -8.02, -7.025], [-8.001, -6.002, -5.657], [-8.001, -1.993, -5.661], [-3.996, -5.996, -5.659], [-4.003, -1.997, -5.657], [-8.002, -10.027, -5.659], [-4.009, -10.008, -5.667], [-6.004, -10.006, -4.245], [-6.004, -6.004, -4.245], [-10.006, -10.006, -4.245], [-2.001, -6.004, -4.245], [-2.001, -2.001, -4.245], [-6.004, -2.001, -4.245], [-6.004, -8.005, -2.83], [-6.004, -4.002, -2.83], [-10.006, -8.005, -2.83], [-2.001, -4.002, -2.83], [-2.001, 0.0, -2.83], [-6.004, 0.0, -2.83], [-4.002, -12.007, -1.415], [-4.002, -8.005, -1.415], [-8.005, -12.007, -1.415], [-8.005, -8.005, -1.415], [-8.005, -4.002, -1.415], [-4.002, -4.002, -1.415], [-4.002, -10.006, 0.0], [-4.002, -6.004, 0.0], [-8.005, -10.006, 0.0], [-8.005, -6.004, 0.0], [-8.005, -2.001, 0.0], [-4.002, -2.001, 0.0], [-6.004, -2.001, 1.415], [-10.006, -10.006, 1.415], [-2.001, -2.001, 1.415], [-6.004, -10.006, 1.415], [-6.004, -6.004, 1.415], [-2.001, -6.004, 1.415], [-6.004, 0.0, 2.83], [-10.006, -8.005, 2.83], [-2.001, 0.0, 2.83], [-6.004, -8.005, 2.83], [-6.004, -4.002, 2.83], [-2.001, -4.002, 2.83], [-4.002, -4.002, 4.245], [-8.005, -12.007, 4.245], [-8.005, -4.002, 4.245], [-4.002, -12.007, 4.245], [-4.002, -8.005, 4.245], [-8.005, -8.005, 4.245], [-4.01, -2.012, 5.685], [-8.003, -9.998, 5.686], [-8.0, -2.006, 5.688], [-4.011, -10.003, 5.689], [-4.046, -6.013, 5.624], [-7.961, -5.997, 5.623], [-2.001, -6.005, 6.906], [-1.996, -2.088, 7.1], [-10.018, -9.917, 7.104], [-6.002, -10.057, 7.14], [-6.013, -1.951, 7.14], [-6.006, -6.004, 7.124], [-2.064, -4.19, 8.455], [-9.946, -7.818, 8.468], [-9.936, -11.862, 8.528], [-2.078, -0.149, 8.527], [-5.949, -3.977, 8.51], [-6.065, -8.034, 8.51], [-8.009, -4.535, 9.658], [-4.014, -7.471, 9.661], [-0.008, -0.002, 9.721], [-10.023, -6.0, 11.112], [-9.981, -10.927, 11.289], [-2.056, -1.083, 11.294], [-4.748, -6.005, 11.295], [-7.289, -6.007, 11.294], [-6.036, -3.632, 11.295], [-6.002, -8.377, 11.297], [-3.285, -3.445, 11.351], [-8.746, -8.569, 11.348], [-4.702, -10.713, 11.414], [-7.336, -1.297, 11.42], [-7.259, -10.65, 11.409], [-4.772, -1.365, 11.41], [-8.753, -3.446, 11.43], [-3.286, -8.564, 11.436], [-9.333, -4.824, 13.404], [-2.699, -7.188, 13.404], [-6.747, -4.808, 13.432], [-5.284, -7.207, 13.435], [-6.718, -0.011, 13.474], [-5.314, -12.001, 13.476], [-8.026, -7.208, 13.436], [-4.008, -4.808, 13.438], [-4.016, -0.004, 13.465], [-2.713, -2.378, 13.479], [-9.32, -9.637, 13.479], [-6.694, -9.57, 13.497], [-5.339, -2.448, 13.499], [-8.032, -2.401, 13.569], [-4.001, -9.615, 13.569], [-6.012, -10.802, 15.624], [-6.022, -1.214, 15.622], [-2.002, -3.61, 15.598], [-6.017, -6.009, 15.586], [-10.031, -8.406, 15.597], [-11.301, -10.823, 15.648], [-3.321, -1.195, 15.601], [-7.297, -3.629, 15.63], [-3.3, -5.999, 15.589], [-7.331, -8.389, 15.595], [-8.715, -10.82, 15.601], [-0.736, -1.194, 15.65], [-4.706, -3.627, 15.596], [-8.736, -6.017, 15.59], [-4.74, -8.388, 15.63], [-0.01, -0.007, 17.753], [-4.015, -2.411, 17.726], [-8.018, -4.818, 17.736], [-4.007, -7.205, 17.733], [-8.011, -9.611, 17.729], [-2.718, -0.008, 17.745], [-6.724, -2.414, 17.744], [-2.719, -4.809, 17.73], [-6.722, -7.205, 17.735], [-10.717, -9.605, 17.742], [-5.306, -0.007, 17.743], [-1.31, -2.415, 17.747], [-5.304, -4.818, 17.732], [-9.306, -7.212, 17.732], [-5.304, -9.606, 17.748], [-2.009, -1.208, 19.874], [-6.011, -3.615, 19.857], [-2.01, -6.008, 19.865], [-6.016, -8.413, 19.867], [-10.016, -10.809, 19.863], [-7.306, -1.213, 19.87], [-3.301, -3.607, 19.858], [-7.31, -6.014, 19.866], [-3.305, -8.412, 19.864], [-7.313, -10.815, 19.865], [-4.717, -1.208, 19.86], [-8.72, -3.608, 19.873], [-4.724, -6.014, 19.859], [-8.722, -8.409, 19.868], [-4.726, -10.811, 19.874], [-8.007, -2.405, 22.007], [-4.004, -4.818, 21.98], [-8.012, -7.209, 22.006], [-4.01, -9.612, 21.997], [-4.009, -0.016, 21.997], [-2.707, -2.421, 22.003], [-6.719, -4.805, 21.989], [-2.712, -7.218, 21.988], [-6.715, -9.627, 21.996], [-6.721, 0.006, 21.976], [-5.295, -2.424, 21.97], [-9.309, -4.804, 22.003], [-5.304, -7.217, 21.986], [-9.302, -9.616, 21.998], [-1.303, -0.005, 22.008]]}, "structure_relaxed_in_r2scan": {"lattice_angstrom": [[-8.005, 0.0, 0.0], [-4.002, -12.007, 0.0], [0.107, -5.298, 40.347]], "species": ["Ti", "Ti", "Si", "Ti", "Si", "Ti", "Ti", "Si", "Si", "Si", "Si", "Si", "Si", "Si", "Si", "Si", "Si", "Si", "Si", "Si", "Si", "Si", "Si", "Si", "Si", "Ti", "Ti", "Ti", "Ti", "Ti", "Be", "Te", "Ti", "Te", "Te", "Te", "Te", "Te", "Be", "Be", "Be", "Be", "Be", "Te", "Te", "Te", "Te", "Te", "Te", "Be", "Be", "Be", "Be", "Be", "Be", "Te", "Te", "Te", "Te", "Te", "Te", "Be", "Be", "Be", "Be", "Be", "Be", "Te", "Te", "Te", "Te", "Te", "Te", "Be", "Be", "Be", "Be", "Be", "Be", "Te", "Te", "Te", "Te", "Te", "Te", "Be", "Be", "Be", "Be", "Be", "Be", "Te", "Te", "Te", "Te", "Te", "Te", "Be", "Be", "Be", "Be", "Be", "Be", "Te", "Te", "Te", "Te", "Te", "Te", "Be", "Be", "Be", "Be", "Be", "Be", "Te", "Te", "Te", "Te", "Te", "Te", "Be", "Be", "Be", "Ti", "Ti", "Ti", "Si", "Si", "Ti", "Ti", "Si", "Si", "Si", "Si", "Si", "Si", "Si", "Si", "Si", "Si", "Si", "Si", "Si", "Si", "Ti", "Ti", "Ti", "Si", "Si", "Si", "Si", "Ti", "Ti", "Ti", "Ti", "Ti", "Ti", "Ti", "Si", "Si", "Si", "Si", "Si", "Si", "Si", "Si", "Si", "Si", "Ti", "Ti", "Ti", "Ti", "Ti", "Si", "Si", "Si", "Si", "Si", "Si", "Si", "Si", "Si", "Si", "Ti", "Ti", "Ti", "Ti", "Ti", "Si", "Si", "Si", "Si", "Si", "Si", "Si", "Si", "Si", "Si", "Ti", "Ti", "Ti", "Ti", "Ti", "Si", "Si", "Si", "Si", "Si", "Si", "Si", "Si", "Si", "Si"], "cartesian_positions_angstrom": [[-10.107, -7.916, -16.284], [-6.123, -0.719, -16.254], [-7.478, -3.162, -16.19], [-2.123, -3.094, -16.211], [-3.435, -0.715, -16.233], [-6.1, -10.311, -16.14], [-6.133, -5.533, -16.154], [-8.799, -10.312, -16.202], [-4.821, -3.129, -16.177], [-7.42, -7.937, -16.148], [-8.83, -5.53, -16.154], [-11.398, -10.317, -16.156], [-0.781, -0.671, -16.166], [-4.797, -7.895, -16.147], [-3.435, -5.514, -16.166], [-6.712, -2.037, -14.208], [-9.441, -6.757, -14.114], [-10.752, -9.102, -14.116], [-1.551, -1.758, -14.111], [-2.697, -4.373, -14.125], [-6.922, -11.637, -14.119], [-9.437, -11.457, -14.123], [-5.491, -4.251, -14.077], [-5.283, -9.025, -13.967], [-6.885, -6.805, -13.943], [-4.145, -1.913, -14.003], [-8.067, -9.172, -13.963], [-4.123, -6.659, -13.95], [-8.12, -4.319, -13.844], [-4.086, -11.524, -13.896], [-4.077, -4.142, -12.384], [-8.193, -1.978, -11.932], [-6.095, -7.962, -11.812], [-4.125, -2.005, -11.305], [-8.087, -9.854, -11.275], [-7.864, -5.78, -11.243], [-4.169, -10.112, -11.285], [-3.934, -6.168, -11.174], [-2.177, -2.021, -9.903], [-6.095, -10.122, -9.841], [-9.867, -6.027, -9.81], [-10.113, -9.985, -9.796], [-5.98, -5.89, -9.709], [-1.956, -3.99, -8.5], [-6.056, -0.028, -8.575], [-2.055, -0.071, -8.467], [-6.016, -8.04, -8.478], [-5.954, -3.899, -8.473], [-9.998, -7.993, -8.438], [-11.972, -12.005, -7.108], [-4.121, -0.012, -7.106], [-7.917, -3.998, -7.081], [-4.024, -3.993, -7.068], [-4.0, -7.994, -7.038], [-8.01, -8.022, -7.026], [-8.004, -6.002, -5.656], [-8.0, -1.995, -5.66], [-3.996, -5.995, -5.652], [-4.007, -1.994, -5.651], [-8.005, -10.028, -5.656], [-4.012, -10.012, -5.663], [-6.004, -10.006, -4.245], [-6.004, -6.004, -4.245], [-10.006, -10.006, -4.245], [-2.001, -6.004, -4.245], [-2.001, -2.001, -4.245], [-6.004, -2.001, -4.245], [-6.004, -8.005, -2.83], [-6.004, -4.002, -2.83], [-10.006, -8.005, -2.83], [-2.001, -4.002, -2.83], [-2.001, 0.0, -2.83], [-6.004, 0.0, -2.83], [-4.002, -12.007, -1.415], [-4.002, -8.005, -1.415], [-8.005, -12.007, -1.415], [-8.005, -8.005, -1.415], [-8.005, -4.002, -1.415], [-4.002, -4.002, -1.415], [-4.002, -10.006, 0.0], [-4.002, -6.004, 0.0], [-8.005, -10.006, 0.0], [-8.005, -6.004, 0.0], [-8.005, -2.001, 0.0], [-4.002, -2.001, 0.0], [-6.004, -2.001, 1.415], [-10.006, -10.006, 1.415], [-2.001, -2.001, 1.415], [-6.004, -10.006, 1.415], [-6.004, -6.004, 1.415], [-2.001, -6.004, 1.415], [-6.004, 0.0, 2.83], [-10.006, -8.005, 2.83], [-2.001, 0.0, 2.83], [-6.004, -8.005, 2.83], [-6.004, -4.002, 2.83], [-2.001, -4.002, 2.83], [-4.002, -4.002, 4.245], [-8.005, -12.007, 4.245], [-8.005, -4.002, 4.245], [-4.002, -12.007, 4.245], [-4.002, -8.005, 4.245], [-8.005, -8.005, 4.245], [-4.01, -2.013, 5.697], [-8.003, -9.994, 5.698], [-7.998, -2.003, 5.687], [-4.014, -10.004, 5.688], [-4.044, -6.009, 5.614], [-7.969, -5.999, 5.615], [-2.005, -6.004, 6.89], [-1.985, -2.092, 7.098], [-10.029, -9.916, 7.101], [-5.995, -10.062, 7.134], [-6.019, -1.947, 7.134], [-6.007, -6.005, 7.092], [-2.06, -4.204, 8.447], [-9.963, -7.803, 8.447], [-9.94, -11.851, 8.539], [-2.08, -0.16, 8.536], [-5.95, -3.982, 8.506], [-6.073, -8.028, 8.508], [-8.007, -4.563, 9.67], [-4.017, -7.448, 9.67], [-0.008, -0.0, 9.741], [-10.012, -6.012, 11.086], [-9.996, -10.919, 11.294], [-2.034, -1.092, 11.291], [-4.744, -6.011, 11.281], [-7.283, -6.001, 11.281], [-6.029, -3.624, 11.281], [-5.999, -8.389, 11.284], [-3.26, -3.411, 11.334], [-8.768, -8.606, 11.335], [-4.692, -10.685, 11.396], [-7.338, -1.33, 11.396], [-7.239, -10.623, 11.409], [-4.79, -1.392, 11.413], [-8.741, -3.412, 11.396], [-3.289, -8.603, 11.397], [-9.327, -4.804, 13.386], [-2.698, -7.21, 13.384], [-6.739, -4.81, 13.426], [-5.292, -7.203, 13.425], [-6.723, -0.029, 13.471], [-5.304, -11.988, 13.469], [-8.027, -7.214, 13.41], [-4.0, -4.8, 13.408], [-4.011, -0.004, 13.439], [-2.699, -2.376, 13.484], [-9.326, -9.642, 13.485], [-6.688, -9.575, 13.508], [-5.342, -2.442, 13.508], [-8.03, -2.397, 13.564], [-3.997, -9.621, 13.564], [-6.011, -10.807, 15.627], [-6.018, -1.212, 15.628], [-2.001, -3.611, 15.6], [-6.016, -6.009, 15.576], [-10.028, -8.405, 15.597], [-11.306, -10.828, 15.654], [-3.314, -1.188, 15.603], [-7.305, -3.629, 15.633], [-3.3, -6.004, 15.573], [-7.332, -8.382, 15.602], [-8.712, -10.828, 15.604], [-0.723, -1.191, 15.656], [-4.699, -3.638, 15.599], [-8.731, -6.011, 15.579], [-4.727, -8.391, 15.63], [-0.008, -0.005, 17.776], [-4.015, -2.411, 17.733], [-8.021, -4.813, 17.752], [-4.006, -7.205, 17.742], [-8.011, -9.61, 17.741], [-2.705, -0.006, 17.756], [-6.717, -2.407, 17.751], [-2.716, -4.806, 17.733], [-6.708, -7.196, 17.737], [-10.712, -9.599, 17.746], [-5.316, -0.009, 17.751], [-1.316, -2.416, 17.755], [-5.321, -4.826, 17.732], [-9.31, -7.213, 17.733], [-5.308, -9.613, 17.751], [-2.007, -1.205, 19.892], [-6.011, -3.615, 19.862], [-2.01, -6.007, 19.872], [-6.018, -8.414, 19.869], [-10.016, -10.808, 19.871], [-7.312, -1.215, 19.888], [-3.31, -3.608, 19.865], [-7.316, -6.021, 19.881], [-3.314, -8.416, 19.871], [-7.32, -10.819, 19.879], [-4.704, -1.206, 19.872], [-8.706, -3.602, 19.889], [-4.715, -6.011, 19.864], [-8.717, -8.404, 19.879], [-4.713, -10.802, 19.89], [-8.008, -2.404, 22.033], [-4.012, -4.811, 21.99], [-8.017, -7.208, 22.032], [-4.007, -9.609, 22.022], [-4.009, -0.012, 22.029], [-2.707, -2.422, 22.035], [-6.717, -4.804, 21.996], [-2.714, -7.213, 21.991], [-6.704, -9.626, 22.02], [-6.718, 0.009, 21.991], [-5.301, -2.42, 21.976], [-9.324, -4.795, 22.029], [-5.316, -7.219, 21.99], [-9.306, -9.619, 22.015], [-1.303, -0.001, 22.036]]}}, {"contact_face": "(010)", "contact_strains_percent": [-1.1, -4.5], "area_angstrom2": 96.1, "formula": "Be48Si60Te54Ti36", "electron_barrier_eV": 1.62, "hole_barrier_eV": 0.79, "interface_energy_J_per_m2": 1.33, "k_mesh": [4, 2, 1], "largest_force_eV_per_angstrom": 0.097, "relaxation_settled": true, "thickest_mixed_layer_angstrom": 0.0, "contact_atoms": 96, "contact_atoms_over_3.6_angstrom_from_the_semiconductors": 74, "structure_from_the_learned_potential": {"lattice_angstrom": [[-8.005, 0.0, 0.0], [-4.002, -12.007, 0.0], [-4.212, -0.879, 39.26]], "species": ["Si", "Si", "Si", "Si", "Si", "Ti", "Ti", "Ti", "Ti", "Ti", "Si", "Si", "Si", "Si", "Si", "Si", "Si", "Si", "Si", "Si", "Ti", "Ti", "Ti", "Ti", "Ti", "Ti", "Te", "Te", "Te", "Te", "Te", "Te", "Be", "Be", "Be", "Be", "Be", "Be", "Te", "Te", "Te", "Te", "Te", "Te", "Be", "Be", "Be", "Be", "Be", "Be", "Te", "Te", "Te", "Te", "Te", "Te", "Be", "Be", "Be", "Be", "Be", "Be", "Te", "Te", "Te", "Te", "Te", "Te", "Be", "Be", "Be", "Be", "Be", "Be", "Te", "Te", "Te", "Te", "Te", "Te", "Be", "Be", "Be", "Be", "Be", "Be", "Te", "Te", "Te", "Te", "Te", "Te", "Be", "Be", "Be", "Be", "Be", "Be", "Te", "Te", "Te", "Te", "Te", "Te", "Be", "Be", "Be", "Be", "Be", "Be", "Te", "Te", "Te", "Te", "Te", "Te", "Be", "Be", "Be", "Be", "Be", "Be", "Te", "Te", "Te", "Te", "Te", "Te", "Ti", "Ti", "Ti", "Ti", "Ti", "Si", "Si", "Si", "Si", "Si", "Si", "Si", "Si", "Si", "Si", "Ti", "Ti", "Ti", "Ti", "Ti", "Si", "Si", "Si", "Si", "Si", "Si", "Si", "Si", "Si", "Si", "Ti", "Ti", "Ti", "Ti", "Ti", "Si", "Si", "Si", "Si", "Si", "Si", "Si", "Si", "Si", "Si", "Ti", "Ti", "Ti", "Ti", "Ti", "Si", "Si", "Si", "Si", "Si", "Si", "Si", "Si", "Si", "Si", "Ti", "Ti", "Ti", "Ti", "Ti", "Si", "Si", "Si", "Si", "Si"], "cartesian_positions_angstrom": [[-3.811, -6.321, -16.392], [-3.818, -11.138, -16.385], [-7.804, -8.725, -16.389], [-7.821, -3.922, -16.363], [-3.784, -1.534, -16.354], [-7.801, -6.317, -15.747], [-7.814, -11.118, -15.749], [-3.828, -8.74, -15.739], [-7.835, -1.54, -15.726], [-3.783, -3.924, -15.643], [-9.806, -7.562, -14.92], [-5.826, -0.323, -14.912], [-5.787, -5.132, -14.806], [-5.824, -9.922, -14.77], [-1.815, -2.705, -14.545], [-1.815, -0.297, -14.512], [-5.844, -7.536, -14.458], [-1.787, -5.2, -14.43], [-5.801, -2.704, -14.394], [-9.828, -9.944, -14.411], [-3.782, -6.457, -13.675], [-3.841, -1.366, -13.602], [-3.797, -11.242, -13.555], [-7.768, -3.979, -13.526], [-7.87, -8.637, -13.536], [-2.289, -3.944, -12.294], [-8.052, -6.071, -11.544], [-8.053, -1.915, -11.528], [-7.957, -10.303, -11.381], [-3.981, -9.706, -11.341], [-4.023, -5.845, -11.11], [-4.028, -2.132, -11.065], [-9.972, -10.021, -10.003], [-5.985, -9.996, -9.981], [-6.174, -5.95, -9.893], [-9.928, -6.014, -9.883], [-6.182, -2.063, -9.872], [-1.915, -1.974, -9.863], [-6.033, -7.99, -8.53], [-6.032, -0.009, -8.529], [-9.957, -8.033, -8.511], [-5.959, -11.973, -8.493], [-6.08, -4.01, -8.443], [-1.936, -4.001, -8.458], [-3.997, -7.992, -7.126], [-4.003, -0.009, -7.118], [-4.006, -4.002, -7.094], [-7.993, -8.013, -7.065], [-11.991, -11.99, -7.062], [-8.01, -4.003, -6.981], [-8.006, -6.023, -5.636], [-8.005, -1.98, -5.638], [-4.0, -6.003, -5.684], [-4.001, -2.003, -5.682], [-8.004, -10.026, -5.674], [-4.0, -9.983, -5.674], [-6.004, -10.006, -4.245], [-6.004, -6.004, -4.245], [-10.006, -10.006, -4.245], [-2.001, -6.004, -4.245], [-2.001, -2.001, -4.245], [-6.004, -2.001, -4.245], [-6.004, -8.005, -2.83], [-6.004, -4.002, -2.83], [-10.006, -8.005, -2.83], [-2.001, -4.002, -2.83], [-2.001, 0.0, -2.83], [-6.004, 0.0, -2.83], [-4.002, -12.007, -1.415], [-4.002, -8.005, -1.415], [-8.005, -12.007, -1.415], [-8.005, -8.005, -1.415], [-8.005, -4.002, -1.415], [-4.002, -4.002, -1.415], [-4.002, -10.006, 0.0], [-4.002, -6.004, 0.0], [-8.005, -10.006, 0.0], [-8.005, -6.004, 0.0], [-8.005, -2.001, 0.0], [-4.002, -2.001, 0.0], [-6.004, -2.001, 1.415], [-10.006, -10.006, 1.415], [-2.001, -2.001, 1.415], [-6.004, -10.006, 1.415], [-6.004, -6.004, 1.415], [-2.001, -6.004, 1.415], [-6.004, 0.0, 2.83], [-10.006, -8.005, 2.83], [-2.001, 0.0, 2.83], [-6.004, -8.005, 2.83], [-6.004, -4.002, 2.83], [-2.001, -4.002, 2.83], [-4.002, -4.002, 4.245], [-8.005, -12.007, 4.245], [-8.005, -4.002, 4.245], [-4.002, -12.007, 4.245], [-4.002, -8.005, 4.245], [-8.005, -8.005, 4.245], [-4.011, -1.993, 5.663], [-8.0, -10.016, 5.662], [-8.003, -1.992, 5.673], [-4.007, -10.018, 5.671], [-4.011, -6.006, 5.648], [-7.998, -6.003, 5.649], [-2.004, -6.004, 7.038], [-10.0, -10.015, 7.075], [-2.012, -1.995, 7.076], [-6.005, -6.003, 7.074], [-6.01, -10.031, 7.096], [-6.001, -1.977, 7.098], [-2.02, -4.014, 8.449], [-9.995, -7.998, 8.445], [-6.008, -8.017, 8.482], [-6.001, -3.994, 8.486], [-2.022, -0.028, 8.548], [-9.994, -11.983, 8.55], [-8.045, -4.014, 9.851], [-3.969, -8.002, 9.853], [-8.033, -7.994, 9.887], [-3.982, -4.02, 9.899], [-4.009, -12.009, 9.953], [-8.009, -12.008, 10.03], [-8.007, -5.985, 11.307], [-4.006, -6.039, 11.312], [-7.998, -2.074, 11.336], [-4.02, -9.942, 11.338], [-7.991, -9.91, 11.435], [-4.022, -2.098, 11.438], [-5.955, -8.47, 13.134], [-6.063, -3.538, 13.142], [-1.96, -1.257, 13.22], [-10.006, -6.002, 13.225], [-10.051, -10.749, 13.225], [-10.029, -8.381, 13.983], [-1.999, -3.625, 13.986], [-6.014, -6.005, 13.974], [-6.033, -1.173, 14.012], [-5.993, -10.835, 14.013], [-4.009, -0.004, 14.534], [-4.025, -4.791, 14.551], [-7.997, -7.221, 14.555], [-8.01, -2.41, 14.62], [-4.011, -9.603, 14.617], [-4.016, -2.401, 15.282], [-8.012, -9.612, 15.28], [-4.017, -7.2, 15.285], [-8.012, -4.812, 15.288], [-0.01, -0.002, 15.293], [-2.013, -6.006, 16.091], [-6.014, -3.604, 16.094], [-6.015, -8.411, 16.095], [-2.016, -1.206, 16.098], [-10.011, -10.808, 16.096], [-6.016, -6.008, 16.528], [-2.013, -3.606, 16.558], [-6.015, -1.208, 16.555], [-6.015, -10.808, 16.553], [-10.016, -8.41, 16.556], [-4.016, -4.804, 17.398], [-8.018, -2.407, 17.418], [-4.014, -0.004, 17.401], [-4.012, -9.608, 17.415], [-8.016, -7.208, 17.4], [-4.015, -7.206, 18.056], [-8.019, -4.807, 18.064], [-4.012, -2.406, 18.063], [-0.012, -0.004, 18.062], [-8.02, -9.608, 18.061], [-6.017, -8.406, 18.742], [-2.015, -6.004, 18.746], [-6.015, -3.607, 18.743], [-2.013, -1.203, 18.747], [-10.016, -10.81, 18.748], [-6.018, -10.808, 19.408], [-10.019, -8.407, 19.408], [-6.017, -6.006, 19.407], [-2.013, -3.604, 19.42], [-6.016, -1.206, 19.408], [-4.016, -9.607, 20.213], [-8.02, -7.206, 20.216], [-4.016, -4.808, 20.212], [-8.014, -2.405, 20.224], [-4.015, -0.006, 20.215], [-4.014, -7.206, 20.741], [-8.019, -4.807, 20.758], [-4.012, -2.408, 20.748], [-0.015, -0.002, 20.746], [-8.018, -9.61, 20.745], [-2.017, -6.003, 21.565], [-6.017, -3.609, 21.566], [-2.012, -1.209, 21.558], [-10.02, -10.808, 21.565], [-6.016, -8.404, 21.552], [-10.021, -8.403, 22.226], [-6.025, -6.005, 22.227], [-2.003, -3.61, 22.278], [-6.021, -1.207, 22.213], [-6.025, -10.81, 22.257]]}, "structure_relaxed_in_r2scan": {"lattice_angstrom": [[-8.005, 0.0, 0.0], [-4.002, -12.007, 0.0], [-4.207, -0.888, 39.284]], "species": ["Si", "Si", "Si", "Si", "Si", "Ti", "Ti", "Ti", "Ti", "Ti", "Si", "Si", "Si", "Si", "Si", "Si", "Si", "Si", "Si", "Si", "Ti", "Ti", "Ti", "Ti", "Ti", "Ti", "Te", "Te", "Te", "Te", "Te", "Te", "Be", "Be", "Be", "Be", "Be", "Be", "Te", "Te", "Te", "Te", "Te", "Te", "Be", "Be", "Be", "Be", "Be", "Be", "Te", "Te", "Te", "Te", "Te", "Te", "Be", "Be", "Be", "Be", "Be", "Be", "Te", "Te", "Te", "Te", "Te", "Te", "Be", "Be", "Be", "Be", "Be", "Be", "Te", "Te", "Te", "Te", "Te", "Te", "Be", "Be", "Be", "Be", "Be", "Be", "Te", "Te", "Te", "Te", "Te", "Te", "Be", "Be", "Be", "Be", "Be", "Be", "Te", "Te", "Te", "Te", "Te", "Te", "Be", "Be", "Be", "Be", "Be", "Be", "Te", "Te", "Te", "Te", "Te", "Te", "Be", "Be", "Be", "Be", "Be", "Be", "Te", "Te", "Te", "Te", "Te", "Te", "Ti", "Ti", "Ti", "Ti", "Ti", "Si", "Si", "Si", "Si", "Si", "Si", "Si", "Si", "Si", "Si", "Ti", "Ti", "Ti", "Ti", "Ti", "Si", "Si", "Si", "Si", "Si", "Si", "Si", "Si", "Si", "Si", "Ti", "Ti", "Ti", "Ti", "Ti", "Si", "Si", "Si", "Si", "Si", "Si", "Si", "Si", "Si", "Si", "Ti", "Ti", "Ti", "Ti", "Ti", "Si", "Si", "Si", "Si", "Si", "Si", "Si", "Si", "Si", "Si", "Ti", "Ti", "Ti", "Ti", "Ti", "Si", "Si", "Si", "Si", "Si"], "cartesian_positions_angstrom": [[-3.814, -6.32, -16.419], [-3.824, -11.131, -16.38], [-7.808, -8.718, -16.399], [-7.817, -3.919, -16.392], [-3.781, -1.524, -16.357], [-7.801, -6.312, -15.77], [-7.819, -11.107, -15.757], [-3.836, -8.728, -15.743], [-7.834, -1.536, -15.75], [-3.782, -3.921, -15.664], [-9.805, -7.556, -14.976], [-5.832, -0.316, -14.966], [-5.783, -5.135, -14.925], [-5.832, -9.906, -14.813], [-1.807, -2.691, -14.592], [-1.814, -0.29, -14.486], [-5.859, -7.518, -14.385], [-1.783, -5.177, -14.452], [-5.802, -2.715, -14.407], [-9.848, -9.927, -14.41], [-3.764, -6.454, -13.7], [-3.852, -1.352, -13.594], [-3.8, -11.264, -13.494], [-7.768, -3.997, -13.525], [-7.896, -8.594, -13.486], [-2.332, -3.898, -12.314], [-8.026, -6.081, -11.54], [-8.063, -1.916, -11.533], [-7.97, -10.269, -11.366], [-3.977, -9.774, -11.294], [-4.002, -5.875, -11.132], [-4.042, -2.11, -11.067], [-9.969, -10.021, -9.968], [-5.995, -10.007, -9.959], [-6.136, -5.955, -9.895], [-9.911, -6.021, -9.888], [-6.184, -2.057, -9.871], [-1.914, -1.972, -9.86], [-6.03, -7.994, -8.524], [-6.036, -0.012, -8.514], [-9.957, -8.022, -8.503], [-5.972, -11.984, -8.483], [-6.082, -4.01, -8.446], [-1.938, -4.004, -8.458], [-3.997, -7.993, -7.121], [-4.008, -0.015, -7.106], [-4.006, -4.005, -7.093], [-7.992, -8.009, -7.066], [-12.0, -11.994, -7.06], [-8.013, -4.006, -6.988], [-8.005, -6.021, -5.633], [-8.005, -1.984, -5.637], [-4.001, -6.004, -5.679], [-4.002, -2.005, -5.675], [-8.004, -10.02, -5.67], [-4.001, -9.985, -5.669], [-6.004, -10.006, -4.245], [-6.004, -6.004, -4.245], [-10.006, -10.006, -4.245], [-2.001, -6.004, -4.245], [-2.001, -2.001, -4.245], [-6.004, -2.001, -4.245], [-6.004, -8.005, -2.83], [-6.004, -4.002, -2.83], [-10.006, -8.005, -2.83], [-2.001, -4.002, -2.83], [-2.001, 0.0, -2.83], [-6.004, 0.0, -2.83], [-4.002, -12.007, -1.415], [-4.002, -8.005, -1.415], [-8.005, -12.007, -1.415], [-8.005, -8.005, -1.415], [-8.005, -4.002, -1.415], [-4.002, -4.002, -1.415], [-4.002, -10.006, 0.0], [-4.002, -6.004, 0.0], [-8.005, -10.006, 0.0], [-8.005, -6.004, 0.0], [-8.005, -2.001, 0.0], [-4.002, -2.001, 0.0], [-6.004, -2.001, 1.415], [-10.006, -10.006, 1.415], [-2.001, -2.001, 1.415], [-6.004, -10.006, 1.415], [-6.004, -6.004, 1.415], [-2.001, -6.004, 1.415], [-6.004, 0.0, 2.83], [-10.006, -8.005, 2.83], [-2.001, 0.0, 2.83], [-6.004, -8.005, 2.83], [-6.004, -4.002, 2.83], [-2.001, -4.002, 2.83], [-4.002, -4.002, 4.245], [-8.005, -12.007, 4.245], [-8.005, -4.002, 4.245], [-4.002, -12.007, 4.245], [-4.002, -8.005, 4.245], [-8.005, -8.005, 4.245], [-4.011, -1.993, 5.661], [-7.999, -10.015, 5.661], [-8.004, -1.992, 5.677], [-4.005, -10.016, 5.677], [-4.012, -6.007, 5.652], [-7.998, -6.001, 5.652], [-2.003, -6.005, 7.041], [-9.993, -10.016, 7.079], [-2.017, -1.995, 7.079], [-6.005, -6.005, 7.079], [-6.014, -10.027, 7.1], [-5.997, -1.983, 7.1], [-2.029, -4.015, 8.45], [-9.982, -7.997, 8.449], [-6.011, -8.016, 8.493], [-6.001, -3.995, 8.493], [-2.026, -0.025, 8.553], [-9.985, -11.986, 8.554], [-8.054, -3.999, 9.84], [-3.958, -8.013, 9.84], [-8.03, -7.984, 9.907], [-3.984, -4.03, 9.907], [-4.005, -12.01, 9.94], [-8.007, -12.01, 10.036], [-7.989, -5.942, 11.312], [-4.025, -6.072, 11.312], [-8.001, -2.056, 11.318], [-4.018, -9.956, 11.319], [-7.991, -9.905, 11.445], [-4.028, -2.11, 11.446], [-5.943, -8.478, 13.126], [-6.081, -3.532, 13.127], [-1.967, -1.28, 13.185], [-10.01, -6.005, 13.188], [-10.054, -10.733, 13.188], [-10.042, -8.38, 13.969], [-1.984, -3.631, 13.972], [-6.014, -6.005, 13.953], [-6.062, -1.165, 13.988], [-5.961, -10.848, 13.984], [-4.009, -0.004, 14.559], [-4.026, -4.791, 14.584], [-7.998, -7.22, 14.594], [-8.016, -2.412, 14.676], [-4.006, -9.602, 14.672], [-4.015, -2.4, 15.246], [-8.008, -9.613, 15.24], [-4.021, -7.197, 15.274], [-8.005, -4.815, 15.281], [-0.01, -0.004, 15.294], [-2.012, -6.006, 16.083], [-6.008, -3.602, 16.09], [-6.016, -8.412, 16.09], [-2.023, -1.202, 16.093], [-10.001, -10.812, 16.088], [-6.012, -6.007, 16.558], [-2.008, -3.605, 16.557], [-6.014, -1.202, 16.564], [-6.011, -10.812, 16.562], [-10.017, -8.409, 16.552], [-4.011, -4.802, 17.382], [-8.013, -2.407, 17.412], [-4.011, -0.003, 17.382], [-4.011, -9.608, 17.404], [-8.017, -7.21, 17.381], [-4.009, -7.206, 18.035], [-8.019, -4.807, 18.052], [-4.006, -2.404, 18.054], [-0.009, -0.003, 18.044], [-8.019, -9.609, 18.047], [-6.014, -8.406, 18.746], [-2.014, -6.006, 18.754], [-6.008, -3.607, 18.751], [-2.013, -1.203, 18.766], [-10.014, -10.814, 18.761], [-6.018, -10.806, 19.401], [-10.02, -8.411, 19.396], [-6.013, -6.006, 19.402], [-2.007, -3.603, 19.411], [-6.015, -1.21, 19.409], [-4.014, -9.609, 20.19], [-8.02, -7.206, 20.177], [-4.01, -4.811, 20.184], [-8.011, -2.402, 20.196], [-4.012, -0.008, 20.184], [-4.011, -7.21, 20.754], [-8.014, -4.805, 20.785], [-4.006, -2.412, 20.764], [-0.016, -0.003, 20.764], [-8.019, -9.609, 20.758], [-2.014, -6.008, 21.541], [-6.006, -3.61, 21.559], [-2.012, -1.208, 21.557], [-10.021, -10.81, 21.555], [-6.015, -8.407, 21.535], [-10.012, -8.406, 22.217], [-6.017, -6.007, 22.22], [-1.994, -3.614, 22.268], [-6.015, -1.21, 22.211], [-6.026, -10.804, 22.26]]}}], "notes_on_the_results": {"notes": ["in cells 1, 2 and 4 the two interfaces together are rich in the semiconductor's anions, as the search could choose among a face's endings and add atoms; a real contact with fewer to draw on could have another barrier", "the search could add or remove atoms at the chemical potentials given, as if from a reservoir, and the interface energy includes what that gained; had the two crystals been their only source, with pure elements left over, the same cells would give 1.72 J/m², or less if those elements reacted in turn"]}, "run_times": ["structure search with the learned potential PET-MAD, 8 runs (132 to 225 atoms): 580 to 945 s each on 16 vCPUs (AMD EPYC, Intel Xeon).", "r²SCAN relaxation in our DFT code, 4 runs (189 to 225 atoms): 185 to 322 s each on 16 vCPUs (AMD EPYC).", "r²SCAN single point in our DFT code (189 atoms): 1,527 s on 16 vCPUs (AMD EPYC).", "r²SCAN single point in our DFT code (225 atoms): 157 s on 60 vCPUs (Intel Xeon).", "r²SCAN single point in our DFT code, 2 runs (198 to 214 atoms): 191 to 220 s each on 16 vCPUs (AMD EPYC)."]}